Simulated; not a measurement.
{"formula": "K2InAlSe4", "space_group": "I-4", "property": "effective masses", "method": {"name": "r²SCAN+rVV10 without spin–orbit coupling or phonons, as the bare bands' conductivity masses, averaged over each edge's carriers at 300 K", "program": "The DFT code and BoltzTraP2 26.3.1", "known_error": "In our tests against HSE06 with spin–orbit coupling, r²SCAN's mean masses were 8% off for the electrons of 12 semiconductors and 13% off for the holes of nine, which were mostly too light."}, "notes": ["A carrier's mass is the harmonic mean over directions.", "The distance to the next band is the least at one k-point, among the states within 0.1 eV of the edge.", "Spin–orbit coupling on its heavy atoms can change the masses markedly.", "The remaining notes are on the crystal's structure and ground state.", "The gap in r²SCAN+rVV10 is typically 20 to 30% too narrow, by our tests."], "structure": {"cell": {"a": 7.388, "c": 8.71}, "sites": [["K", "2a", 0, 0, 0], ["K", "2c", 0, 0.5, 0.25], ["In", "2b", 0, 0, 0.5], ["Al", "2d", 0, 0.5, 0.75], ["Se", "8g", 0.1707, 0.2639, 0.6309]], "relaxed_in": "r²SCAN+rVV10", "starting_structure": "a calculated one from the Alexandria database"}, "values": {"electron_mass_mₑ": 0.32, "electron_masses_by_direction_mₑ": {"in the ab plane": 0.31, "along c": 0.35}, "electron_density_of_states_mass_mₑ": 0.31, "effective_density_of_conduction_states_at_300_K_per_cm3": 4.4e+18, "conduction_bottom_at": "Γ", "distance_to_the_next_conduction_band_eV": 1.63, "hole_mass_mₑ": 0.82, "hole_masses_by_direction_mₑ": {"in the ab plane": 1.3, "along c": 0.48}, "hole_density_of_states_mass_mₑ": 0.84, "effective_density_of_valence_states_at_300_K_per_cm3": 1.9e+19, "valence_top_at": "Γ", "distance_to_the_next_valence_band_eV": 0.56}, "ground_state": {"method": "r²SCAN+rVV10", "program": "dft", "energy_above_hull_meV_per_atom": 50, "magnetic_order": "none"}, "run_times": {"this_property": ["r²SCAN+rVV10 single point with band energies, 2 runs (8 atoms, 45 k-points): 22 s (bands at 36 k-points) and 22 s (bands at 40 k-points) on 4 vCPUs (Intel Xeon).", "r²SCAN+rVV10 single point with band energies, 4 runs (8 atoms, 45 k-points): from 15 s (bands at 127 k-points) to 34 s (bands at 320 k-points) on 16 vCPUs (Intel Xeon), summing to 83 s.", "BoltzTraP2, band interpolation and Boltzmann transport (8 atoms, 3 bands, 296 irreducible k-points): 7 s on 4 vCPUs (AMD EPYC).", "Together these used 26 vCPU-minutes."]}}